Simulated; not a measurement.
{"formula": "PtAsSe", "space_group": "P2_13", "property": "orbital make-up of the electronic states", "method": {"name": "r²SCAN, with Löwdin's projections of the states", "program": "our DFT code", "known_error": "In our tests on 61 crystals, our DFT code and VASP agreed within 0.05 eV on a centre and 1 point on a share nine times in ten, but another choice of orbitals often changes a share by 10 to 60% of itself, and typically moves a centre by 0.1 eV, or by 0.3 for an early metal's d and 0.7 for a metal's p."}, "notes": ["Our DFT code projects the states on free atoms' orbitals, made orthogonal by Löwdin's method, and our own script averages over energy, so counts and shares are approximate.", "A shell's centre is the mean energy of the middle 80% of its filled states, over all its element's atoms, and its marks are the means around their 10% and 90% points. Its count includes its share of the bonds, so a formally empty shell has one too.", "Energies are from the Fermi level, and states are counted down to −12 eV, or −17 for As 4s, As 4p and Se 4p. A shell may have gaps between its marks, so its centre is a mean and needn't be a level. Weight in a distant band can pull a mark far out, and the centre too.", "Densities of states are of both spins, and are converged to about 5%, except beside narrow peaks and in dips. Those at the Fermi level are averaged over about 0.1 eV, so beside a steep edge they take in its tail.", "The rest of the states lies in shells that aren't named, such as most elements' outer s, or in no orbital, as between the atoms. Most metals' empty p shells aren't projected on, so their neighbours' counts and shares take in part of that weight.", "These states are calculated without spin–orbit coupling, which would split Pt 5d and Se 4p."], "structure": {"cell": {"a": 6.14}, "sites": [["Pt", "4a", 0.0095, 0.0095, 0.0095], ["As", "4a", 0.6169, 0.6169, 0.6169], ["Se", "4a", 0.3847, 0.3847, 0.3847]], "relaxed_in": "r²SCAN", "starting_structure": "a calculated one from the Alexandria database"}, "values": {"filled_shells": {"Pt 5d": {"electrons_per_atom": 8.7, "centre_eV": -4.3, "lower_mark_eV": -6.4, "upper_mark_eV": -2.4}, "As 4s": {"electrons_per_atom": 1.8, "centre_eV": -11.67, "lower_mark_eV": -14.4, "upper_mark_eV": -4.6}, "As 4p": {"electrons_per_atom": 3.2, "centre_eV": -4.78, "lower_mark_eV": -8.1, "upper_mark_eV": -1.9}, "Se 4p": {"electrons_per_atom": 4.3, "centre_eV": -4.74, "lower_mark_eV": -7.6, "upper_mark_eV": -1.8}}, "states_at_the_fermi_level_per_eV_per_atom": 0.52, "mean_states_per_eV_per_atom_in_ranges_from_the_fermi_level": {"−1.5 to 0 eV": 0.22, "−0.3 to 0 eV": 0.48, "0 to 0.3 eV": 0.37, "0 to 1.5 eV": 0.46}, "shares_at_the_fermi_level_percent": {"Pt 5d": 39, "Se 4p": 29, "As 4p": 17, "As 4s": 8, "the rest": 7}, "states_at_the_fermi_level_per_eV_per_atom_of_its_element": {"Pt 5d": 0.61, "As 4s": 0.13, "As 4p": 0.26, "Se 4p": 0.45}}, "ground_state": {"method": "r²SCAN", "program": "our DFT code", "energy_above_hull_meV_per_atom": 91, "magnetic_order": "none"}, "notes_on_the_results": {"notes": ["Within 1.5 eV of the Fermi level the density of states, per eV and atom and averaged over about 0.1 eV, is highest (0.62) at +1.20 eV. Unaveraged, it is under 0.002, as in a gap or a very light band, from about −1.67 to −1.07 eV."]}, "run_times": {"this_property": ["Our DFT code, r²SCAN single point with density of states (12 atoms, 6×6×6 k-mesh, 11×11×11 k-mesh for the density of states): 21 s on 16 vCPUs (AMD EPYC)."]}}